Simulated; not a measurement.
{"formula": "CuAgAu2", "space_group": "P4/mmm", "property": "Bader charges", "method": {"name": "r²SCAN, with Bader's analysis of the density", "program": "our DFT code", "known_error": "In our tests on over 100 crystals, our DFT code's and VASP's mean charges of an element differed by 0.01 e in the median, and by about 0.3 e at most, in perchlorates, where our DFT code's match a calculation with all the electrons."}, "notes": ["A Bader charge is not an oxidation state: in a salt it's usually smaller, and in an alloy it also counts how the atoms share the space.", "Our own script averages the atoms' charges, and gives any maximum of the density on a bond between two like atoms of a non-metal or metalloid to those atoms.", "Electrons between the atoms, as in an electride, count as an atom's unless the density has a maximum there.", "The values leave out spin–orbit coupling."], "caution": "The crystal's structure or ground state is in some doubt; see the notes after the results.", "structure": {"cell": {"a": 4.02, "c": 3.964}, "sites": [["Cu", "1a", 0, 0, 0], ["Ag", "1c", 0.5, 0.5, 0], ["Au", "2e", 0, 0.5, 0.5]], "relaxed_in": "r²SCAN", "starting_structure": "a calculated one from the Alexandria database"}, "values": {"mean_charges_e": {"Cu": 0.35, "Ag": 0.19, "Au": -0.27}, "mean_basin_volumes_Å3": {"Cu": 11.9, "Ag": 15.2, "Au": 18.5}}, "ground_state": {"method": "r²SCAN", "program": "our DFT code", "energy_above_hull_meV_per_atom": 45, "magnetic_order": "none"}, "notes_on_the_results": {"notes": ["The remaining notes are on the crystal's structure and ground state.", "The crystal lies 45 meV per atom above another structure of this formula, one from Alexandria in space group P4/mmm too but with its atoms arranged differently."]}, "run_times": {"this_property": ["Our DFT code, r²SCAN single point with Bader charges (4 atoms, 3,168 k-points): 28 s on 4 vCPUs (Intel Xeon)."]}}